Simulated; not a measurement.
{"formula": "Cu3Si", "space_group": "I4/mmm", "property": "surface energy and work function", "of": {"face": "(0 0 1)", "terminations": ["CuSi, with 2 Cu at 1.79 Å beneath it as cut", "2 Cu, with CuSi at 1.79 Å beneath it as cut"]}, "method": {"name": "r²SCAN on a slab", "program": "dft", "known_error": "In our r²SCAN tests, work functions were 0.2 eV too low on average and up to 0.7 (37 faces of 16 crystals), and five elements' mean surface energies within 21% of measurement; compounds' are untested."}, "notes": ["The surface stress is rough: in our test on one face of a metal, it went from 0.8 to 1.9 N/m with the mesh and the thickness.", "The cut breaks 30.9 Cu–Cu (2.52 Å) and 30.9 Cu–Si (2.56 Å) bonds per nm², for the two new faces together.", "The slab's two sides differ, so its energy and stress are their means, and any pair of numbers is in the order of the terminations.", "The slab is bare and stoichiometric. A learned potential (PET-OMat) chose its cut and starting positions, from which r²SCAN relaxed it, with its middle held. A reconstruction may have been missed, and no other thickness was tried."], "caution": "The crystal's structure or ground state is in some doubt; see the notes after the results.", "values": {"mean_surface_energy_J_per_m2": 1.63, "work_function_eV": [4.85, 4.61], "mean_tensile_surface_stress_averaged_over_directions_N_per_m": 1.2, "outer_atoms_move_out_from_slab_middle_A": [{"Cu": 0.0, "Si": -0.03}, {"Cu": -0.12}]}, "structure": {"cell": {"a": 3.599, "c": 14.343}, "sites": [["Cu", "4c", 0, 0.5, 0], ["Cu", "4d", 0, 0.5, 0.25], ["Cu", "4e", 0, 0, 0.1235], ["Si", "4e", 0, 0, 0.3733]], "relaxed_in": "r²SCAN", "starting_structure": "a calculated one from the Alexandria database", "slab": {"atoms": 16, "thickness_A": 14.3, "surface_cell": {"a": 3.6, "b": 3.6, "gamma": 90.0}}}, "ground_state": {"method": "r²SCAN", "program": "dft", "energy_above_hull_meV_per_atom": 36, "magnetic_order": "none"}, "notes_on_the_results": {"notes": ["Another cut of this face gives 1.65 J/m², as the mean of its two sides.", "The remaining notes are on the crystal's structure and ground state.", "Another structure of this formula, one built by analogy in space group Pmmn, lies 24 meV per atom below the crystal."]}, "run_times": {"this_property": ["The learned potential PET-OMat, first guess at the structure, which DFT may not use (8 atoms): 12 s on 4 vCPUs (AMD EPYC).", "The learned potential PET-OMat, screening and relaxations of candidate slabs, 3 runs (at most 112 atoms): from 30 s (1 face) to 5.1 min (14 faces) on 16 vCPUs (AMD EPYC), summing to 6.9 min.", "r²SCAN relaxation in a fixed cell, 6 runs (cell with vacuum): from 13 s (16 atoms, 121 k-points, 4 steps) to 96 s (48 atoms, 30 k-points, 5 steps) on 16 vCPUs (AMD EPYC), summing to 4.9 min.", "r²SCAN single point, 6 runs: from 43 s (8 atoms, 2,112 k-points) to 2.1 min (48 atoms, 64 k-points, cell with vacuum) on 16 vCPUs (AMD EPYC), summing to 7.8 min.", "r²SCAN single point, 4 runs: from 53 s (16 atoms, 256 k-points, cell with vacuum) to 1.9 min (8 atoms, 2,432 k-points) on 4 vCPUs (AMD EPYC), summing to 5.0 min.", "Together these used 5.6 vCPU-hours.", "These runs were for 6 cuts of its faces together."]}}